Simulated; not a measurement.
{"formula": "CsB3O5", "space_group": "P2_12_12_1", "property": "the band gap in LAK, TASK, mTASK or HLE17, semilocal stand-ins for a hybrid", "method": {"name": "a meta-GGA made for gaps, starting from the crystal as relaxed in r²SCAN", "program": "VASP 6.6.1", "settings": {"functional": "mTASK"}, "run_in": "mTASK", "in_general": "Each meta-GGA is self-consistent on the ground state's structure and magnetic order, without spin–orbit coupling. Against measured gaps, our mean signed errors for s–p semiconductors and for insulators over 4.5 eV were: TASK +0.1 and −0.5 eV, mTASK +0.4 and +0.5, LAK −0.2 and −2.4, HLE17 −0.3 and −1.7, and r²SCAN −0.6 and −2.5. All were low for oxides with empty d shells, and TASK averaged −0.7 in oxides and fluorides. VASP gives the levels, and our own scripts find the band edges. Any check in GPAW calls Libxc through a wrapper of our own for LAK and HLE17, and makes some of its PAW files afresh."}, "values": {"band_gap_in_mTASK_in_eV": 9.49, "excess_of_the_least_direct_gap_over_the_band_gap_in_mTASK_in_eV": 0.04}, "structure": {"cell": {"a": 6.047, "b": 8.48, "c": 9.599}, "sites": [["Cs", "4a", 0.0072, 0.2359, 0.1326], ["B", "4a", 0.0306, 0.9255, 0.8038], ["B", "4a", 0.071, 0.1472, 0.6445], ["B", "4a", 0.2364, 0.6275, 0.033], ["O", "4a", 0.0447, 0.7697, 0.7745], ["O", "4a", 0.0891, 0.5619, 0.944], ["O", "4a", 0.1277, 0.4804, 0.6026], ["O", "4a", 0.1682, 0.03, 0.7387], ["O", "4a", 0.2502, 0.2159, 0.5608]], "relaxed_in": "r²SCAN", "starting_structure": "a measured one from the Crystallography Open Database"}, "notes_on_the_results": {"notes": ["Band gap in mTASK, by VASP, on the structure that r²SCAN gave: 9.49 eV, indirect, from a point near k = (0, 0.15, 0) to a point near k = (0.27, 0, 0). At their nearest, the two edges' k-points lie 0.30 Å⁻¹ apart. The least direct gap is 9.52 eV, at a point near k = (0.18, 0.1, 0). Here k is in the reciprocal axes of the conventional cell.", "Band gap in r²SCAN itself, by our DFT code in the ground state: 6.13 eV, indirect, from a point near k = (0, 0.23, 0) to Γ."]}, "run_times": {"this_calculation": ["VASP, mTASK ground state and band-edge search (36 atoms, 24 k-points): 12 min on 16 vCPUs (Intel Xeon)."]}}